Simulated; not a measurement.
{"formula": "In(TeO3)F", "space_group": "P2_1/c", "property": "pair of antisites", "of": {"defect": "In and Te on each other's sites", "charge": 0}, "method": {"name": "r²SCAN+rVV10 supercell, relaxed in a fixed cell", "program": "dft", "known_error": "It wasn't checked against measurement; in our tests larger cells changed it by up to 0.52 eV, and may change it by more where the two atoms aren't neighbours or leave their sites."}, "notes": ["Two nearby atoms of unlike elements, from among In and Te, were exchanged in a supercell of 96 atoms that repeats every 11.2 Å, and all atoms were relaxed in the fixed cell.", "Only the neutral defect was calculated, though in a crystal with a gap a charged one may cost less.", "The values leave out spin–orbit coupling.", "The remaining notes are on the crystal's structure and ground state.", "The gap in r²SCAN+rVV10 is typically 20 to 30% too narrow, by our tests."], "structure": {"cell": {"a": 8.135, "b": 5.359, "c": 7.87, "beta": 88.37}, "sites": [["In", "4e", 0.1379, 0.2276, 0.3238], ["Te", "4e", 0.2974, 0.706, 0.1359], ["O", "4e", 0.0988, 0.5994, 0.668], ["O", "4e", 0.161, 0.0766, 0.5695], ["O", "4e", 0.2707, 0.5656, 0.3576], ["F", "4e", 0.3777, 0.051, 0.2781]], "relaxed_in": "r²SCAN+rVV10", "starting_structure": "a measured one from the Crystallography Open Database"}, "values": {"energy_to_exchange_two_nearby_atoms_eV": 1.66}, "ground_state": {"method": "r²SCAN+rVV10", "program": "dft", "energy_above_hull_meV_per_atom": 0, "magnetic_order": "none"}, "notes_on_the_results": {"notes": ["The cheapest pair is In–Te (3.21 Å), whose exchange takes 1.66 eV.", "The mean distance to the atoms that were nearest to each site goes from 2.17 to 2.20 Å with Te on In's site (5 O and 1 F, which end at 1.88 to 2.51 Å) and from 1.93 to 2.17 Å with In on Te's site (3 O). Those atoms are each site's nearest before the swap, and needn't be so afterwards. The distances that shorten by 0.4 Å or more, to under 3.6 Å, are 1 F–In from 2.87 to 2.18 Å, 1 F–F from 3.36 to 2.94 Å, 1 F–O from 4.03 to 3.43 Å, 1 F–O from 4.59 to 3.56 Å and 1 F–F from 4.10 to 3.43 Å. One F atom moves by 0.9 Å.", "The crystal's gap in r²SCAN+rVV10 is 3.98 eV, and the swap leaves 2.0 electrons in it, about 0.4 eV above the valence band. Its empty levels lie down to about 0.1 eV under the conduction band.", "A learned potential (PET-OMat) gave DFT its first guesses, and found no other low minimum by pushing the atoms around this pair, leaving aside any in which it goes back. Also relaxed: In–Te (3.65 Å), 0.54 eV higher; In–Te (3.55 Å), 0.55 eV higher; In–Te (3.40 Å), 0.77 eV higher."]}, "run_times": {"this_property": ["The learned potential PET-OMat, relaxations of a supercell with an antisite pair (96 atoms, 4 defect positions): 87 s on 16 vCPUs (AMD EPYC).", "r²SCAN+rVV10 relaxation in a fixed cell, 5 runs (96 atoms, 6 k-points): from 60 s (6 steps) to 1.8 min (8 steps) on 16 vCPUs (Intel Xeon), summing to 7.2 min.", "r²SCAN+rVV10 single point, 10 runs: from 13 s (24 atoms, 64 k-points) to 89 s (96 atoms, 16 k-points) on 16 vCPUs (Intel Xeon), summing to 11 min.", "r²SCAN+rVV10 single point (24 atoms, 24 k-points): 6 s on 4 vCPUs (AMD EPYC).", "Together these used 5.1 vCPU-hours.", "Its runs, timed or not, include those on the perfect crystal."]}}